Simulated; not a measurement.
{"material": "amorphous Nb₆₀Hf₃₃Te₇ oxide", "family": "optical oxide films and glasses", "design": {"base": "Nb", "second": "Hf", "second_percent": 33, "third": "Te", "third_percent": 7, "fourth": null, "fourth_percent": 0}, "nominal_atomic_percent": {"Hf": 10.0, "Nb": 18.18, "O": 69.7, "Te": 2.12}, "method": "One cell of this glass, which learned potentials quenched from the melt and DFT then relaxed. One cell's values scatter about the glass's. Springs kept the hot anions from pairing. So fast a quench leaves more disorder than a real glass has, and the composition may really crystallise or unmix. VASP then calculated the cells in r²SCAN+rVV10 at one k-point, without spin. A cell counts as relaxed if no force is over 0.15 eV/Å. A learned potential proposes how the ions follow a strain or a field, and directions in which it slides are pinned. That can leave one cell's modulus a fifth too high. The moduli are Voigt's averages, an upper bound. Neighbours are counted within 1.32 times the cation's usual distance to its three nearest anions, and their means are over the cations. The mean bond length averages each kind of bond's median. The formation energy is from the elements' crystals and molecules, whose runs had their own cutoff and k-meshes, with no correction. The electrons' responses are plain r²SCAN's. The spectrum is of independent electrons on a finer mesh, with the empty bands raised by HSE06's shift. Tauc's line is fitted where α is 30,000 to 200,000 per cm, and no gap is given where it ends well below the cells' lowest transitions. The index is at 633 nm, from ε∞ in a finite field, with that spectrum's dispersion.", "check_against_measurements": {"summary": "Against measurements on dense films and bulk glasses of oxides and oxynitrides, this method's mean error, and its root-mean-square error in a change, were: density 1% low and 5% (45 cases); Young's modulus 18% low and 21% (29 cases); index 1% high and 3% (34 cases); dielectric constant κ 3% low and 37% (76 cases); Tauc gap 13% low and 23% (31 cases, and 1 with no value). Over amorphous materials of all sorts, they were 1% high and 2% for 50 bond lengths, and 1% high and 13% for 53 coordination numbers. No formation energy or thermal conductivity was compared.", "properties": {"density": {"bar": "met", "least_change_taken_as_resolved": "12%"}, "Young's modulus": {"bar": "missed, with an error in a change of 21% (23% among films), against a bar of 11% and 64% for predicting no change", "least_change_taken_as_resolved": "26%"}, "refractive index": {"bar": "missed, with an error in a change of 4.1% among films, against a bar of 3.5% and 19% for predicting no change", "least_change_taken_as_resolved": "7%"}, "dielectric constant κ": {"bar": "missed, with an error in a change of 37% (45% among films), against a bar of 15% and 90% for predicting no change", "least_change_taken_as_resolved": "57%"}, "Tauc gap": {"bar": "missed, with an error in a change of 23%, against a bar of 9% and 39% for predicting no change", "least_change_taken_as_resolved": "26%"}, "mean bond length": {"bar": "missed, with an error in a change of 2.7% among films, against a bar of 2% and 22% for predicting no change", "least_change_taken_as_resolved": "4%"}, "mean coordination number": {"bar": "missed, with an error in a change of 13% (15% among films), against a bar of 10% and 69% for predicting no change", "least_change_taken_as_resolved": "17%"}}}, "atoms_in_the_cell": {"Hf": 10, "Nb": 18, "O": 69, "Te": 2}, "density_g_per_cm3": 6.136, "youngs_modulus_gpa": 116.967, "mean_coordination": 6.067, "mean_bond_length_angstrom": 2.031, "formation_energy_ev_per_atom": -3.031, "static_dielectric_constant": 23.527, "refractive_index": 2.204, "tauc_gap_ev": 4.136, "bulk_modulus_gpa": 86.939, "shear_modulus_gpa": 45.842, "electronic_dielectric_constant": 4.628, "hse06_gap_between_levels_at_gamma_ev": 3.952, "failures": [], "structure_from_the_learned_potential": {"cubic_cell_side_angstrom": 10.952, "positions_angstrom": {"Hf": [[0.918, 6.962, 9.645], [1.723, 10.03, 0.757], [1.732, 6.073, 6.136], [4.973, 10.255, 2.563], [7.264, 7.519, 3.227], [5.181, 2.863, 0.795], [1.435, 3.516, 7.84], [9.224, 2.283, 9.797], [2.673, 1.713, 2.753], [2.389, 9.582, 4.278]], "Nb": [[9.296, 3.611, 6.571], [7.618, 3.802, 3.322], [3.736, 6.736, 3.478], [9.964, 8.785, 5.819], [3.395, 8.746, 7.883], [0.097, 4.178, 4.044], [10.055, 9.76, 8.95], [5.522, 6.757, 6.547], [7.889, 0.181, 7.06], [4.523, 3.536, 5.59], [2.778, 4.623, 0.011], [8.516, 7.602, 10.661], [0.461, 0.723, 5.798], [10.336, 1.906, 1.593], [4.717, 7.237, 0.237], [8.27, 10.932, 3.776], [4.88, 10.828, 6.288], [0.76, 6.976, 1.756]], "O": [[9.041, 0.558, 8.72], [6.396, 7.148, 10.594], [2.867, 4.181, 6.573], [6.848, 3.362, 1.697], [5.482, 4.876, 6.894], [7.588, 3.297, 9.63], [1.801, 8.101, 0.163], [1.775, 0.758, 4.444], [1.712, 5.053, 4.357], [0.45, 9.685, 4.942], [5.077, 1.851, 10.052], [4.333, 5.639, 4.796], [8.605, 9.293, 7.228], [7.745, 5.62, 3.004], [4.669, 8.981, 1.006], [0.222, 4.439, 6.156], [10.793, 5.834, 2.907], [3.29, 6.317, 10.097], [8.202, 4.824, 7.442], [4.742, 1.883, 6.415], [10.117, 7.833, 9.025], [4.394, 10.939, 4.453], [3.638, 2.921, 4.088], [4.346, 8.513, 9.464], [8.864, 1.331, 0.574], [4.18, 8.609, 3.653], [10.554, 2.265, 5.21], [9.741, 0.213, 2.737], [9.522, 3.298, 2.659], [10.749, 2.87, 0.025], [10.349, 3.146, 8.215], [4.752, 4.837, 0.358], [5.171, 8.916, 6.739], [0.186, 10.269, 10.327], [8.353, 9.317, 9.995], [3.873, 10.801, 8.2], [6.756, 10.787, 5.522], [2.692, 6.236, 1.955], [6.243, 3.698, 4.587], [10.938, 10.214, 7.303], [8.211, 2.1, 6.738], [10.37, 7.26, 0.433], [2.275, 7.508, 4.66], [0.972, 2.929, 2.943], [1.081, 8.67, 2.497], [2.936, 9.909, 6.23], [6.882, 9.736, 2.959], [5.334, 6.845, 2.272], [6.485, 7.182, 5.041], [2.529, 3.526, 9.518], [8.819, 8.512, 4.35], [1.059, 0.921, 1.489], [1.214, 5.61, 8.173], [7.628, 1.627, 3.64], [8.14, 7.884, 1.462], [1.075, 5.454, 0.213], [9.322, 0.017, 5.467], [6.692, 6.919, 7.936], [6.288, 0.222, 7.943], [4.772, 1.235, 1.968], [2.87, 10.53, 2.459], [1.674, 8.383, 8.4], [9.087, 4.347, 4.826], [1.41, 1.608, 7.117], [10.901, 7.251, 6.131], [3.516, 6.98, 7.016], [3.132, 10.902, 10.662], [3.139, 3.125, 1.256], [8.455, 5.808, 9.898]], "Te": [[4.867, 10.905, 9.86], [6.987, 5.05, 8.931]]}}, "structure_relaxed_by_dft": {"cubic_cell_side_angstrom": 10.924, "positions_angstrom": {"Hf": [[0.893, 6.918, 9.608], [1.75, 10.003, 0.745], [1.741, 6.059, 6.126], [4.955, 10.228, 2.536], [7.212, 7.497, 3.208], [5.18, 2.871, 0.757], [1.446, 3.485, 7.815], [9.204, 2.277, 9.788], [2.706, 1.724, 2.758], [2.37, 9.563, 4.235]], "Nb": [[9.274, 3.6, 6.56], [7.627, 3.797, 3.322], [3.711, 6.711, 3.469], [9.925, 8.744, 5.8], [3.361, 8.727, 7.837], [0.116, 4.165, 4.041], [10.031, 9.743, 8.935], [5.539, 6.764, 6.553], [7.86, 0.175, 7.046], [4.548, 3.544, 5.597], [2.736, 4.61, 0.025], [8.471, 7.602, 10.638], [0.451, 0.707, 5.778], [10.336, 1.883, 1.603], [4.639, 7.217, 0.216], [8.258, 10.877, 3.759], [4.851, 10.814, 6.249], [0.749, 6.973, 1.743]], "O": [[9.039, 0.568, 8.677], [6.346, 7.181, 10.605], [2.872, 4.16, 6.552], [6.817, 3.363, 1.712], [5.461, 4.872, 6.91], [7.551, 3.286, 9.676], [1.788, 8.079, 0.13], [1.756, 0.753, 4.413], [1.747, 5.05, 4.329], [0.443, 9.646, 4.928], [5.062, 1.848, 9.982], [4.35, 5.629, 4.777], [8.579, 9.26, 7.218], [7.743, 5.611, 2.983], [4.525, 8.935, 1.019], [0.253, 4.401, 6.129], [10.782, 5.836, 2.91], [3.214, 6.264, 10.023], [8.179, 4.798, 7.465], [4.739, 1.862, 6.41], [10.06, 7.813, 9.014], [4.366, 0.022, 4.41], [3.664, 2.917, 4.087], [4.299, 8.478, 9.438], [8.881, 1.27, 0.563], [4.159, 8.6, 3.66], [10.512, 2.259, 5.196], [9.743, 0.189, 2.737], [9.52, 3.301, 2.676], [10.715, 2.887, 0.05], [10.323, 3.128, 8.198], [4.724, 4.857, 0.343], [5.149, 8.874, 6.718], [0.207, 10.262, 10.296], [8.332, 9.333, 9.979], [3.866, 10.758, 8.17], [6.727, 10.735, 5.508], [2.715, 6.245, 1.887], [6.264, 3.688, 4.614], [10.918, 10.168, 7.278], [8.176, 2.094, 6.719], [10.328, 7.267, 0.44], [2.268, 7.486, 4.644], [0.995, 2.915, 2.942], [1.105, 8.677, 2.478], [2.925, 9.897, 6.2], [6.854, 9.706, 2.929], [5.329, 6.846, 2.301], [6.545, 7.141, 5.063], [2.488, 3.48, 9.521], [8.785, 8.519, 4.324], [1.09, 0.937, 1.459], [1.193, 5.569, 8.143], [7.634, 1.613, 3.637], [8.142, 7.893, 1.474], [1.023, 5.436, 0.227], [9.292, 0.01, 5.465], [6.683, 6.917, 7.969], [6.267, 0.207, 7.954], [4.788, 1.232, 1.909], [2.869, 10.527, 2.441], [1.643, 8.31, 8.32], [9.08, 4.374, 4.831], [1.407, 1.578, 7.104], [10.863, 7.199, 6.091], [3.509, 6.95, 6.994], [3.132, 10.903, 10.6], [3.167, 3.147, 1.284], [8.405, 5.786, 9.917]], "Te": [[4.865, 10.886, 9.818], [6.96, 5.026, 8.94]]}}, "run_times": ["melt and quench on the learned potential PET-MAD-S 1.6 (with VASP's single points, to correct its pressure), 6 runs (99 atoms): 5,097 to 6,618 s each on 4 vCPUs (AMD EPYC).", "r²SCAN+rVV10 relaxation in VASP, 6 runs (99 atoms): 490 to 840 s each on 16 vCPUs (AMD EPYC, Intel Xeon).", "r²SCAN response to a field in VASP, 4 runs (99 atoms): 1,260 to 3,443 s each on 16 vCPUs (AMD EPYC, Intel Xeon).", "r²SCAN+rVV10 force constants in VASP, 4 runs (99 atoms): 436 to 798 s each on 16 vCPUs (AMD EPYC, Intel Xeon).", "r²SCAN+rVV10 elastic constants in VASP, 6 runs (99 atoms): 1,507 to 2,490 s each on 16 vCPUs (AMD EPYC, Intel Xeon).", "HSE06 levels in VASP, 4 runs (99 atoms): 263 to 545 s each on 16 vCPUs (AMD EPYC, Intel Xeon).", "r²SCAN optical spectrum in VASP, 4 runs (99 atoms): 596 to 700 s each on 16 vCPUs (AMD EPYC, Intel Xeon).", "r²SCAN response to a field in VASP (again, by damped steps, as the Born charges had missed their sum rule) (99 atoms): 6,582 s on 16 vCPUs (AMD EPYC)."]}